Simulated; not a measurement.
{"formula": "Sc6C3S", "space_group": "P2_1/m", "property": "Bader charges", "method": {"name": "r²SCAN, with Bader's analysis of the density", "program": "our DFT code", "known_error": "In our tests on over 100 crystals, our DFT code's and VASP's mean charges of an element differed by 0.01 e in the median, and by about 0.3 e at most, in perchlorates, where our DFT code's match a calculation with all the electrons."}, "notes": ["Sites are numbered by element in the order of the structure's list, and are given only where an element's atoms differ by 0.05 e or more.", "A Bader charge is not an oxidation state: in a salt it's usually smaller, and in an alloy it also counts how the atoms share the space.", "Our own script averages the atoms' charges, and gives any maximum of the density on a bond between two like atoms of a non-metal or metalloid to those atoms.", "Electrons between the atoms, as in an electride, count as an atom's unless the density has a maximum there.", "The remaining notes are on the crystal's structure and ground state.", "r²SCAN can give a metal moments that are too large, or that the real one lacks, and can choose the wrong order."], "caution": "The crystal's structure or ground state is in some doubt; see the notes after the results.", "structure": {"cell": {"a": 9.364, "b": 3.368, "c": 11.471, "beta": 113.8}, "sites": [["Sc", "2e", 0.0667, 0.25, 0.3883], ["Sc", "2e", 0.2529, 0.25, 0.7757], ["Sc", "2e", 0.4148, 0.25, 0.0694], ["Sc", "2e", 0.4358, 0.25, 0.5776], ["Sc", "2e", 0.7616, 0.25, 0.7544], ["Sc", "2e", 0.9155, 0.25, 0.0923], ["C", "2e", 0.0019, 0.25, 0.755], ["C", "2e", 0.3803, 0.25, 0.3701], ["C", "2e", 0.6643, 0.25, 0.0776], ["S", "2e", 0.7956, 0.25, 0.4175]], "relaxed_in": "r²SCAN", "starting_structure": "a calculated one from the Alexandria database"}, "values": {"mean_charges_e": {"Sc": 1.52, "C": -2.29, "S": -1.6}, "charges_of_unlike_sites_e": {"Sc1": 1.65, "Sc2": 1.54, "Sc3": 1.46, "Sc4": 1.6, "Sc5": 1.43, "Sc6": 1.42, "C1": -2.3, "C2": -2.23, "C3": -2.33}, "mean_basin_volumes_Å3": {"Sc": 12.5, "C": 19.3, "S": 25.3}, "electrons_outside_the_atoms_per_formula_unit": 0.64}, "ground_state": {"method": "r²SCAN", "program": "our DFT code", "energy_above_hull_meV_per_atom": 71, "magnetic_order": "ferromagnetic", "kind_of_order_is_decided_in_this_method": false}, "notes_on_the_results": {"notes": ["The density has maxima away from the nuclei, whose 0.64 electrons per formula unit belong to no atom.", "The basins leave out 4% of the cell, where the density is under 0.001 electrons per bohr³ or belongs to no atom.", "The remaining notes are on the crystal's structure and ground state.", "The magnetic order is undecided, since a rougher run with opposed spins, which are slight within the atomic spheres, ended near or below parallel spins and wasn't followed up."]}, "run_times": {"this_property": ["Our DFT code, r²SCAN single point with Bader charges (20 atoms, 300 k-points, spin-polarised): 81 s on 16 vCPUs (AMD EPYC)."]}}